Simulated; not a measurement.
{"formula": "KNpVBr6", "space_group": "P-31c", "property": "effective masses", "method": {"name": "r²SCAN+U+rVV10 without spin–orbit coupling or phonons, as the bare bands' conductivity masses, averaged over each edge's carriers at 300 K", "program": "The DFT code and BoltzTraP2 26.3.1"}, "notes": ["A carrier's mass is the harmonic mean over directions.", "The distance to the next band is the least at one k-point, among the states within 0.1 eV of the edge.", "The masses are averaged over magnetic domains.", "The moments are held in their order, which a real crystal may have lost at 300 K. Another order, even of nearly the same energy, can halve or double a heavy mass.", "Values are capped at 50 mₑ. A heavier mass is only rough, and the interpolation's noise can make it far too light.", "These masses can depend strongly on the U, and with the same U two codes differed by a quarter in one of our tests. Real carriers in such a crystal may hop as small polarons, which are left out.", "In reality an actinide's 5f bands are much changed by spin–orbit coupling and by correlation, which are left out, so the figures for any edge that is made of them are only a rough guide.", "The remaining notes are on the crystal's structure and ground state.", "A partly filled 5f shell has several states in r²SCAN, and a calculation can end in one that is up to 0.1 eV per atom above the lowest, with another gap and another ranking of the magnetic orders.", "The ground state's moments on neptunium are the spins alone, without the orbital moments that spin–orbit coupling brings. The real moments on neptunium, and their order, may be quite different, or they may vanish.", "r²SCAN puts the filled 5f levels of neptunium too high and the empty ones too low, so the real gap may be much wider than r²SCAN's, as it was by 1.5 to 2 eV in our tests of three dioxides.", "With spin–orbit coupling a gap in r²SCAN+U+rVV10 is usually too narrow, so it needn't be nearer the real one than the gap without.", "r²SCAN+U+rVV10 can choose the wrong magnetic order, or give one to a crystal that really has none."], "caution": "Some of these results are doubtful; see the notes after them.", "structure": {"cell": {"a": 7.155, "c": 13.787}, "sites": [["K", "2b", 0, 0, 0], ["Np", "2c", "1/3", "2/3", 0.25], ["V", "2d", "2/3", "1/3", 0.25], ["Br", "12i", 0.0251, 0.3767, 0.6354]], "relaxed_in": "r²SCAN+U+rVV10 (U = 1 eV on V)", "starting_structure": "a calculated one from the Alexandria database"}, "values": {"electron_mass_mₑ": "over 50", "electron_masses_by_direction_mₑ": {"in the ab plane": "over 50", "along c": "over 50"}, "electron_density_of_states_mass_mₑ": 18, "effective_density_of_conduction_states_at_300_K_per_cm3": 1.9e+21, "distance_to_the_next_conduction_band_of_its_spin_eV": 0.0, "hole_mass_mₑ": "over 50", "hole_masses_by_direction_mₑ": {"in the ab plane": "over 50", "along c": "over 50"}, "hole_density_of_states_mass_mₑ": 16, "effective_density_of_valence_states_at_300_K_per_cm3": 1.6e+21, "distance_to_the_next_valence_band_of_its_spin_eV": 0.0}, "ground_state": {"method": "r²SCAN+U+rVV10", "program": "dft", "energy_above_hull_meV_per_atom": 63, "magnetic_order": "antiferromagnetic"}, "notes_on_the_results": {"notes": ["Electrons: 130 mₑ in the ab plane and 870 along c, with a harmonic mean of 180. Their density-of-states mass, with all bands and valleys, is 18.2 mₑ. At the edge's own wavevector, the next band of its spin lies 0.01 eV higher. Among the states within 0.1 eV of the edge, that vertical distance falls to zero.", "Holes: 66 mₑ in the ab plane and 2000 along c, with a harmonic mean of 97. Their density-of-states mass, with all bands and valleys, is 15.8 mₑ. At the edge's own wavevector, the next band of its spin lies 0.01 eV lower. Among the states within 0.1 eV of the edge, that vertical distance falls to zero.", "The gap of these bands, 1.91 eV, is well under HSE06's, 3.75, so their edges may be other states than the real ones, or have other shapes.", "The magnetic cell is twice as large as the crystal's primitive cell. That folds the bands, so the next band can be the same one, brought from another wavevector.", "The remaining notes are on the crystal's structure and ground state.", "In its magnetic order, a distortion strains the crystal by up to 0.9% and shifts atoms by up to 0.04 Å, which is averaged out in the structure that is given.", "The ground state's band edges weren't searched for again with spin–orbit coupling, so its gap with that may be too wide."], "on_the_method": {"known_error": "We have no test on magnets or on bands as narrow as its electrons' and holes', whose masses depend strongly on the functional and the U, and whose real carriers often hop as small polarons."}}, "run_times": {"this_property": ["r²SCAN+U+rVV10 single point with band energies, 6 runs (36 atoms, 54 k-points, spin-polarised): from 6.5 min (bands at 20 k-points) to 12 min (bands at 160 k-points) on 16 vCPUs (Intel Xeon), summing to 56 min.", "BoltzTraP2, band interpolation and Boltzmann transport (36 atoms, 32 bands, 20 irreducible k-points): 5 s on 4 vCPUs (AMD EPYC).", "Together these used 15 vCPU-hours."]}}